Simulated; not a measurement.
{"formula": "Zr6AuIn", "space_group": "P4/mmm", "property": "optical response and colour of a metal", "method": {"name": "r²SCAN", "program": "dft", "known_error": "In our tests on 21 metals, its reflectance near 633 nm missed the measured one by 4 percentage points in the median, but by 19 to 28 in copper, TiN and AuAl₂, and in an earlier test by 38 in VN."}, "notes": ["The spectrum is that of independent particles, without local fields or spin–orbit coupling. The free electrons' damping isn't calculated, but taken as 0.1 eV. The transitions between bands are smeared by 0.1 eV, and their lifetimes, which would smooth peaks and dips, are left out.", "A reflectance is a flat surface's at normal incidence, and the colour is that of its mirror reflection in daylight. They and ε are means over polarisations. The film is free-standing and has that mean ε, and the sunlight is AM1.5G. The sphere is far smaller than the wavelength, and a value for a range is a mean over photon energy.", "The lowest plasmon is taken as the first energy at which ε₁ rises through zero with an ε₂ under 2, or under 5 if that zero is sharp. The strongest peak of energy loss can lie far higher. Over 8 eV ε₁ often grazes zero, so the plasmon can be many eV wide, and another zero could have counted. Its energy hasn't been tested against measurement."], "caution": "The crystal's structure or ground state is in some doubt; see the notes after the results.", "structure": {"cell": {"a": 4.415, "c": 8.852}, "sites": [["Zr", "1a", 0, 0, 0], ["Zr", "1b", 0, 0, 0.5], ["Zr", "4i", 0, 0.5, 0.2452], ["Au", "1c", 0.5, 0.5, 0], ["In", "1d", 0.5, 0.5, 0.5]], "relaxed_in": "r²SCAN", "starting_structure": "a calculated one from the Alexandria database"}, "values": {"unscreened_plasma_energy_of_free_electrons_eV": 3.43, "least_unscreened_plasma_energy_over_polarisations_eV": 3.15, "polarisation_of_plasmon_and_onset": "across c", "lowest_plasmon_eV": 15.78, "interband_onset_eV": null, "reflectance_percent": {"450 nm": 51, "550 nm": 60, "633 nm": 66, "650 nm": 67}, "permittivity_at_633_nm": {"ε1": -11, "ε2": 19}, "interband_ε2": {"0.5 eV": 68, "0.75 eV": 64, "1 eV": 51, "1.25 eV": 41, "1.5 eV": 33, "2 eV": 17, "3 eV": 11, "5 eV": 6.1}, "plasmonic_quality_−ε1/ε2_at_633_nm": 0.57, "colour_CIELAB": {"L*": 82, "a*": 0, "b*": 8, "C*": 8}, "sunlight_absorbed_by_an_opaque_piece_percent": 36, "daylight_through_a_10_nm_film_percent": 25, "width_of_hyperbolic_range_eV": 0.0, "absorption_of_a_small_sphere_in_water_um2_per_um3": {"400 to 700 nm": 18, "700 to 1350 nm": 3.9}, "mean_interband_ε2_from_800_to_2500_nm": 51}, "ground_state": {"method": "r²SCAN", "program": "dft", "energy_above_hull_meV_per_atom": 55, "magnetic_order": "none"}, "notes_on_the_results": {"notes": ["The free electrons' plasma energy is 3.43 eV (3.6 across c and 3.2 along c). The plasmon is given for light polarised across c, where the crystal conducts best. That polarisation's ε₁ first rises through zero at 3.26 eV, but with an ε₂ of 10 that is too damped to count as a plasmon. The lowest zero that is sharp, or has little loss, is the plasmon at 15.78 eV.", "Up to 8 eV, the mean ε₂ of the transitions between bands has local peaks of 7.2 at 6.0 eV and 8.7 at 7.2 eV. For light polarised across c, the ε₂ of the transitions between bands is already over 1 at 0.3 eV, the lowest energy that is looked at, so no onset is given. A clear window, in which it stays under 1 just above the plasmon, is looked for only where the plasmon lies under 5 eV.", "At 633 nm, depending on the polarisation, it reflects 65% across c and 68% along c, a contrast of 3 points.", "The absorption of a small sphere of it in water has no strong, clear peak between 0.5 and 5 eV, but rises to 84 μm² per μm³ by 5 eV. The sphere's plasmon needs ε₁ near −3.5 and a small ε₂.", "From 6.86 eV to 7.09 eV, ε₁ is negative for one polarisation and positive for another, and that is the widest of several such stretches. But to count as hyperbolic it has to be larger in size than ε₂ in both, and no such range is 0.05 eV wide. Within that stretch it comes nearest at 6.96 eV, where ε is 0.31 + 6.5i across c and −0.53 + 6.9i along c.", "The remaining notes are on the crystal's structure and ground state.", "Another structure of this formula, one from Alexandria in space group Pm-3, lies 54 meV per atom below the crystal."]}, "run_times": {"this_property": ["r²SCAN single point with independent-particle optics (8 atoms, 384 k-points, 192-point k-mesh for the optics, 133 bands, k·p interpolation between the k-points): 74 s on 4 vCPUs (Intel Xeon)."]}}